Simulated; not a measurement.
{"formula": "Li4Mn3SnO8", "space_group": "C2/m", "property": "refractive index and optical absorption", "method": {"name": "r²SCAN+U by independent particles, moved to HSE06's gap, without excitons, local fields, phonons or spin–orbit coupling", "program": "dft", "known_error": "We have no test on magnets, and in our tests on 54 other crystals with direct gaps over 1.2 eV, it missed the refractive index measured below the gap by 3% on average."}, "notes": ["The onsets share the error of HSE06's gap. In our tests on 44 magnetic insulators of 3d metals, HSE06 missed the measured gap, mostly an edge of absorption, by 0.7 eV on average, and was usually too wide.", "The remaining notes are on the crystal's structure and ground state.", "In our tests on oxides, the gap in r²SCAN with a U missed measured ones by 0.5 eV on average, and was about as often too wide as too narrow.", "r²SCAN+U can choose the wrong magnetic order, or give one to a crystal that really has none."], "caution": "Some of these results are doubtful; see the notes after them.", "values": {"refractive_index_at_long_wavelengths": 1.99, "electronic_permittivity": 3.98, "refractive_index_at_589_nm": 2.08, "refractive_index_at_589_nm_by_polarisation": {"at 16° from c": 1.97, "along b": 2.13, "at 51° from a": 2.15}, "birefringence_at_long_wavelengths": 0.154, "birefringence_at_589_nm": 0.18, "abbe_number": null, "onset_of_direct_absorption_at_1_per_μm_eV": 2.33, "onset_above_band_gap_eV": 0.23, "onset_of_direct_absorption_at_10_per_μm_eV": 4.49, "direct_absorption_at_589_nm_per_μm": 0, "efficiency_of_an_ideal_solar_cell_0.5_μm_thick_by_direct_absorption_percent": 11.6}, "structure": {"cell": {"a": 10.219, "b": 6.153, "c": 6.084, "beta": 125.09}, "sites": [["Li", "2a", 0, 0, 0], ["Li", "2b", 0, 0.5, 0], ["Li", "4f", 0.25, 0.25, 0.5], ["Mn", "2c", 0, 0, 0.5], ["Mn", "4e", 0.25, 0.25, 0], ["Sn", "2d", 0, 0.5, 0.5], ["O", "4i", 0.2539, 0, 0.8051], ["O", "4i", 0.2561, 0, 0.2814], ["O", "8j", 0.0153, 0.2594, 0.7566]], "relaxed_in": "r²SCAN+U (U = 1.7 eV on Mn)", "starting_structure": "a calculated one from the Materials Project"}, "ground_state": {"method": "r²SCAN+U", "program": "dft", "energy_above_hull_meV_per_atom": 48, "magnetic_order": "antiferromagnetic", "kind_of_order_is_decided_in_this_method": false}, "notes_on_the_results": {"notes": ["Every transition is moved up by 1.28 eV, which makes the least direct gap 2.24 eV, as in HSE06. The band gap in HSE06 is 2.10 eV, and without phonons nothing is absorbed between the two. The calculated cell, of 32 atoms, is nearly 8 copies of a smaller one, whose bands it folds together, so the least direct gap here may be an indirect gap of that smaller cell.", "The transition across r²SCAN+U's least direct gap is forbidden or nearly so: its Kane energy 2|p|²/m is under 0.01 eV. No transition at that point up to 3.0 eV higher has a mean Kane energy of 1 eV.", "Some polarisation reaches 1 per μm at 2.30 eV, and at 2.62 eV all of them do, a spread of 0.32 eV. The first polarisation lies at 9° from a and the last nearly perpendicular to the ab plane, 72° apart.", "Up to 9 eV, the mean ε₂, smoothed by 0.1 eV, has peaks of 0.30 at 2.5 eV, 0.79 at 3.4 eV, 3.5 at 4.7 eV and 4.2 at 8.1 eV.", "The mean index rises by 0.0379 from 656 to 486 nm, for an Abbe number of 28.6, which doesn't count, since the crystal absorbs at or near those wavelengths.", "Sunlight (AM1.5G) offers 12.4 mA/cm² above the band gap of 2.10 eV, of which a film 500 nm thick on a mirror, with no reflection at its front, absorbs 7.0 by direct transitions. With only the radiative loss of a perfect absorber with that gap, a film's efficiency would be 11.6%. That is as uncertain as the absorption near the edge.", "The shift exceeds the gap that it corrects, so the strength of the absorption near the edge is uncertain. Where that absorption is strong, the index is uncertain too, even at long wavelengths. In a magnet one shift for all transitions is crude, and those within an ion's own shell, which colour many such crystals, are missing.", "The remaining notes are on the crystal's structure and ground state.", "The magnetic order is undecided, since the lowest states are too close to rank with confidence.", "The gap depends on the order: in r²SCAN+U and on the same k-points, another state, with a net moment of 3.0 μB per formula unit, has a gap that is 0.13 eV narrower."]}, "run_times": {"this_property": ["HSE06 single point with band energies (32 atoms, 24 k-points, bands at 4 k-points, spin-polarised): 78 s on 16 vCPUs (Intel Xeon).", "r²SCAN+U single point with independent-particle optics (32 atoms, 120 k-points, 60-point k-mesh for the optics, 226 bands, k·p interpolation between the k-points, spin-polarised): 3.8 min on 16 vCPUs (Intel Xeon).", "r²SCAN+U single point with independent-particle optics (32 atoms, 120 k-points, 1 k-point for the optics, 69 empty bands, spin-polarised): 1.8 min on 16 vCPUs (Intel Xeon).", "Together these used 1.8 vCPU-hours."]}}